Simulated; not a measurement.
{"formula": "C5H9NO3S", "space_group": "P-1", "property": "band gap", "method": {"name": "HSE06, without phonons or spin–orbit coupling, but for the values that name the coupling", "program": "dft", "known_error": ""}, "notes": ["HSE06's band edges were sought on its k-mesh, at points where the ground state's bands lie at or near their edges, and where its own levels pointed to a narrower gap. So a place that symmetry doesn't fix is usually taken from those bands, and is only rough.", "Coordinates of k are in the reciprocal axes of the conventional cell."], "caution": "The crystal's structure or ground state is in some doubt; see the notes after the results.", "structure": {"cell": {"a": 5.146, "b": 7.613, "c": 9.454, "alpha": 90.3, "beta": 103.07, "gamma": 99.71}, "sites": [["C", "2i", 0.0046, 0.2834, 0.3867], ["C", "2i", 0.0992, 0.7803, 0.9526], ["C", "2i", 0.2652, 0.8205, 0.69], ["C", "2i", 0.316, 0.3211, 0.77], ["C", "2i", 0.3191, 0.348, 0.613], ["H", "2i", 0.0425, 0.1355, 0.0992], ["H", "2i", 0, 0.3584, 0.0582], ["H", "2i", 0.1786, 0.8241, 0.0666], ["H", "2i", 0.1408, 0.3663, 0.7954], ["H", "2i", 0.2855, 0.9478, 0.409], ["H", "2i", 0.3121, 0.1813, 0.7963], ["H", "2i", 0.3246, 0.487, 0.5851], ["H", "2i", 0.4902, 0.3032, 0.5826], ["H", "2i", 0.4986, 0.401, 0.8375], ["O", "2i", 0.0711, 0.2426, 0.5258], ["O", "2i", 0.1389, 0.3947, 0.3295], ["O", "2i", 0.3423, 0.0093, 0.3261], ["N", "2i", 0.4042, 0.9035, 0.6057], ["S", "2i", 0.3946, 0.8137, 0.8761]], "relaxed_in": "r²SCAN+rVV10", "starting_structure": "a measured one from the Crystallography Open Database"}, "values": {"band_gap_eV": 3.76, "gap_type": "indirect", "valence_top_at": "Γ", "conduction_bottom_at": "zone-boundary point k = (0.5, 0, −0.5)", "least_direct_gap_eV": 3.88, "least_direct_gap_at": "near k = (−0.3, 0.11, 0.15)", "band_gap_with_spin_orbit_eV": 3.76}, "ground_state": {"method": "r²SCAN+rVV10", "program": "dft", "energy_above_hull_meV_per_atom": 286, "band_gap_eV": 2.82, "magnetic_order": "none"}, "notes_on_the_results": {"notes": ["Spin–orbit coupling doesn't change the gap in r²SCAN on this structure, and so is taken not to change HSE06's.", "The remaining notes are on the crystal's structure and ground state.", "The crystal's relaxation moved far from the starting structure.", "Its volume ends 10% smaller and its cell's b ends 8% shorter than in the measured structure from which it began. The calculation leaves out thermal and zero-point expansion.", "Another structure of this formula, a measured one (COD 7210398) in space group P1, made of separate C₅H₉O₃NS molecules whose atoms are bonded differently, lies 152 meV per atom below the crystal."]}, "run_times": {"this_property": ["HSE06 single point with band energies (38 atoms, 32 k-points, bands at 5 k-points): 29 s on 16 vCPUs (AMD EPYC).", "r²SCAN single point, 2 runs (38 atoms): 5 s (32 k-points) and 11 s (112 k-points) on 16 vCPUs (AMD EPYC).", "r²SCAN single point with band energies, 2 runs (38 atoms, 32 k-points): 9 s (bands at 45 k-points) and 11 s (bands at 131 k-points) on 16 vCPUs (AMD EPYC).", "r²SCAN+SOC single point with band energies (38 atoms, 32 k-points, with a search for the band edges over many further k-points): 26 s on 16 vCPUs (AMD EPYC).", "Together these used 24 vCPU-minutes.", "Of these, the runs added for a study of the band edges with spin–orbit coupling (methods run: r²SCAN, r²SCAN+SOC) used 17 vCPU-minutes.", "A calculation may also rest on runs that weren't added for it."]}}